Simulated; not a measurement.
{"formula": "ZrVCu2Ge4", "space_group": "P4mm", "property": "magnetic moments under pressure", "method": {"name": "r²SCAN, from cells of slightly less and more volume with the shape and atoms relaxed, at 0 K", "program": "dft", "known_error": "In our tests of r²SCAN on three strongly magnetic metals, the net moment's fall with pressure was within 12% of the measured one in two of them, but three times too small in YFe₂, and in 29 crystals whose d ln m/d ln V was 1 or more, another meta-GGA found no magnetic order in half, and typically differed by a factor of two in the rest."}, "caution": "The crystal's structure or ground state is in some doubt; see the notes after the results.", "structure": {"cell": {"a": 3.69, "c": 8.935}, "sites": [["Zr", "1a", 0, 0, 0], ["V", "1b", 0.5, 0.5, 0.4624], ["Cu", "2c", 0.5, 0, 0.7194], ["Ge", "1a", 0, 0, 0.5398], ["Ge", "1b", 0.5, 0.5, 0.9012], ["Ge", "2c", 0.5, 0, 0.2465]], "relaxed_in": "r²SCAN", "starting_structure": "a calculated one from the Open Quantum Materials Database"}, "values": {"log_moment_slope_with_log_volume": null, "hydrostatic_bulk_modulus_GPa": 132}, "ground_state": {"method": "r²SCAN", "program": "dft", "energy_above_hull_meV_per_atom": 51, "magnetic_order": "ferromagnetic", "kind_of_order_is_decided_in_this_method": false}, "notes_on_the_results": {"notes": ["With 2% less and more volume (steps of 0.02 in ln V), and the shape and atoms relaxed, in the same magnetic order, the pressure changes by +2.77 and −2.53 GPa, which is a bulk modulus of 132 GPa. Each 1% of volume changes a by 0.31% and c by 0.39%.", "The moments are too weak for a slope, at 0.022 μB per atom. From the squeezed cell to the stretched one, the integral of the spin density's size is 0.014, 0.022 and 0.030 μB per atom.", "The remaining notes are on the crystal's structure and ground state.", "The magnetic order is undecided, since the lowest states are too close to rank with confidence. DFT often gives a metal weak moments that the real one lacks, so this one's may not be real."]}, "run_times": {"this_property": ["r²SCAN relaxation in a fixed cell, 5 runs (8 atoms, 726 k-points, spin-polarised): from 18 s (3 steps) to 39 s (4 steps) on 16 vCPUs, summing to 2.2 min."]}}